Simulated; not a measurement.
{"material": "amorphous Si₈₀Al₂₀ oxide", "nominal_atomic_percent": {"Al": 6.9, "O": 65.52, "Si": 27.59}, "how_its_cells_were_made": "The learned potential PET-MAD-S 1.6 cooled 6 melts of about 100 atoms (starting temperature 4100 to 4400 K) at 90 to 97 K/ps, with its pressure corrected to DFT's, to 45% of their starting temperature, and then to 300 K in a few ps. VASP, in r²SCAN+rVV10 without spin, then relaxed each glass's atoms and volume at 0 K. Springs kept the hot anions from pairing. So fast a quench leaves more disorder than a real glass has, and the composition may really crystallise or unmix.", "cell": "Number 6 of 6. One cell's values scatter about the glass's.", "atoms_in_the_cell": {"Al": 8, "O": 68, "Si": 28}, "structure": {"method": "A learned potential's quench, last relaxed in r²SCAN+rVV10 by our DFT code.", "cubic_cell_side_angstrom": 11.393, "positions_angstrom": {"Al": [[5.24, 4.99, 10.47], [5.07, 6.79, 8.43], [6.77, 9.23, 7.75], [11.06, 9.66, 10.35], [9.3, 3.28, 3.82], [1.67, 8.52, 0.33], [4.45, 4.28, 4.98], [9.72, 0.64, 3.76]], "O": [[0.2, 4.67, 5.64], [10.37, 2.09, 4.68], [6.1, 10.56, 8.57], [5.16, 4.97, 8.63], [2.14, 5.01, 1.98], [9.36, 9.08, 4.71], [10.18, 6.85, 1.0], [3.55, 0.12, 7.24], [9.13, 2.16, 7.04], [10.03, 6.64, 4.99], [8.28, 2.22, 0.02], [10.68, 3.0, 0.47], [6.28, 0.78, 10.74], [4.14, 9.65, 2.86], [5.78, 7.84, 7.03], [5.17, 7.73, 1.44], [3.98, 0.02, 9.81], [0.09, 3.1, 9.31], [0.88, 6.35, 3.8], [9.27, 2.01, 2.51], [10.18, 9.37, 7.27], [7.48, 8.16, 8.89], [2.22, 1.72, 8.82], [3.46, 7.3, 8.41], [1.47, 7.61, 1.7], [5.36, 6.9, 10.27], [3.86, 5.0, 0.05], [6.83, 1.28, 6.11], [10.97, 11.12, 3.0], [2.72, 4.37, 4.89], [6.19, 2.21, 1.57], [5.15, 3.47, 3.63], [8.43, 7.4, 2.9], [3.14, 8.93, 6.39], [3.0, 11.02, 4.76], [2.14, 6.38, 6.37], [10.2, 4.64, 3.35], [10.05, 0.02, 5.75], [3.42, 7.0, 3.27], [3.26, 8.48, 11.12], [3.62, 2.82, 1.58], [5.6, 9.55, 10.92], [4.6, 3.36, 6.43], [4.78, 2.21, 8.65], [6.2, 3.59, 10.72], [9.53, 6.85, 9.85], [8.08, 0.1, 4.09], [7.91, 7.88, 0.24], [7.62, 7.2, 5.44], [8.02, 3.4, 4.99], [5.6, 7.99, 4.16], [9.63, 9.35, 1.65], [0.41, 10.46, 9.05], [0.35, 1.82, 7.01], [0.53, 10.02, 0.54], [1.13, 10.54, 6.53], [7.72, 10.16, 6.39], [1.79, 3.39, 11.3], [1.04, 8.23, 7.8], [10.08, 0.38, 0.63], [0.39, 7.96, 10.57], [4.54, 0.9, 3.05], [0.12, 5.28, 10.74], [5.61, 10.69, 4.85], [6.96, 3.45, 7.55], [9.38, 9.47, 10.19], [1.85, 3.96, 7.47], [5.28, 5.75, 5.53]], "Si": [[10.39, 1.59, 6.24], [3.65, 1.03, 8.59], [0.3, 3.68, 10.81], [7.71, 2.64, 6.38], [10.7, 10.56, 1.54], [2.88, 4.07, 0.89], [11.03, 5.54, 4.39], [10.76, 6.67, 10.88], [6.0, 7.14, 5.47], [9.58, 1.91, 0.88], [4.32, 10.93, 3.84], [9.37, 9.96, 6.04], [4.57, 8.07, 2.91], [9.0, 7.87, 1.46], [2.0, 6.46, 2.67], [8.51, 8.12, 10.1], [5.34, 3.48, 7.8], [6.66, 2.21, 0.02], [8.84, 7.55, 4.46], [7.0, 11.34, 5.25], [2.73, 10.51, 6.26], [5.52, 10.92, 10.03], [4.88, 2.39, 2.5], [0.36, 9.67, 7.66], [4.83, 8.17, 11.29], [2.46, 7.68, 7.23], [1.14, 2.69, 8.15], [1.77, 4.83, 6.08]]}}, "density": {"method": "The volume that VASP's r²SCAN+rVV10 gave after the learned potential's quench.", "known_error": "It was 4% from the measured density (root mean square) in 45 oxide glasses and dense films.", "g_per_cm3": 2.35}, "thermal_conductivity": {"method": "Calculated by the harmonic theory of Allen and Feldman, in r²SCAN+rVV10 without spin, by our plane-wave PAW DFT code. That relaxed the cell's atoms again at its volume, to 0.003 eV/Å, and found its force constants by perturbation theory, at 500 eV and Γ. They were interpolated to 4×4×4 wavevectors, with the long-ranged forces of the Born charges. A mode's diffusivity sums its couplings to the others by the heat flux, and we gave that sum's delta function a Gaussian's standard deviation of 1.4 meV, which is four spacings of the lower half of the modes. The modes have Bose–Einstein statistics, and the structure is frozen at every temperature. Anharmonicity, the long free paths of sound waves, any electrons' heat and a film's interfaces are left out.", "known_error": "It usually reads low, and it failed its check on films. For about 55 bulk oxide glasses at room temperature, it gave a median 0.8 of the measured value, and 0.65 to 1.1 for eight in ten. About a quarter of those were measured as diffusivities, which we multiplied by our own heat capacities. For 19 oxide and nitride films the median was 0.8 too, but that range was 0.5 to 1.6, and it predicted the changes between one laboratory's films no better than assuming none. In–Zn and In–Ga–Zn oxides read 0.45 to 0.75, and no oxide of Hf or Zr could be checked. Other temperatures are nearly unchecked, and the cold values can be much lower still, as Si₃N₄'s was at 100 K.", "at_300_k_w_per_m_k": 0.966, "along_x_y_and_z_at_300_k_w_per_m_k": [0.917, 1.06, 0.916], "by_temperature_w_per_m_k": {"100 K": 0.47, "150 K": 0.659, "200 K": 0.794, "250 K": 0.892, "300 K": 0.966, "400 K": 1.07, "500 K": 1.13, "600 K": 1.17}}, "dielectric_response": {"method": "Perturbation theory in r²SCAN+rVV10 by our DFT code, on a shifted 2×2×2 mesh, with the ions' part from the harmonic modes at Γ. One soft mode can dominate that part in a cell.", "known_error": "These weren't themselves checked against measurements. In 356 oxide cells both constants were a median 2% above those of a method in VASP, whose static constant erred by about 25% against measured oxides. That one was 1.6 to 1.8 times too high for five of nine films with much La or Zr, and only 0.4 to 0.6 of the four highest measured constants, those of Nb₂O₅, SrTa₂O₆, LaLuO₃ and a bismuth borate.", "electronic_dielectric_constant": 2.24, "static_dielectric_constant": 4.37, "mean_born_charges_e": {"Al": 2.65, "O": -1.63, "Si": 3.21}}, "run_times": ["r²SCAN+rVV10 relaxation, perturbation theory with a field and Allen–Feldman sums in our DFT code (104 atoms): 442 s on 16 vCPUs (AMD EPYC)."]}